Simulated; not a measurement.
{"material": "amorphous Si₇₁Sr₁₉La₁₀ oxynitride with 63% N", "nominal_atomic_percent": {"La": 4.28, "N": 36.06, "O": 21.18, "Si": 30.36, "Sr": 8.13}, "how_its_cells_were_made": "The learned potential PET-MAD-S 1.6 cooled 6 melts of about 99 atoms (starting temperature 3700 to 4300 K) at 82 to 95 K/ps, with its pressure corrected to DFT's, to 45% of their starting temperature, and then to 300 K in a few ps. VASP, in r²SCAN+rVV10 without spin, then relaxed each glass's atoms and volume at 0 K. Springs kept the hot anions from pairing. So fast a quench leaves more disorder than a real glass has, and the composition may really crystallise or unmix.", "cell": "Number 3 of 6. One cell's values scatter about the glass's.", "atoms_in_the_cell": {"La": 5, "N": 35, "O": 21, "Si": 29, "Sr": 8}, "structure": {"method": "A learned potential's quench, last relaxed in r²SCAN+rVV10 by our DFT code.", "cubic_cell_side_angstrom": 11.011, "positions_angstrom": {"La": [[1.08, 1.26, 6.71], [2.94, 8.8, 8.5], [10.41, 3.65, 9.39], [1.9, 5.05, 7.05], [1.57, 6.6, 2.54]], "N": [[9.68, 0.46, 10.12], [3.83, 3.71, 3.02], [3.48, 1.79, 7.37], [3.51, 0.48, 2.17], [9.46, 8.72, 10.67], [8.07, 1.04, 4.65], [9.72, 2.26, 2.55], [1.23, 7.87, 10.99], [6.63, 7.27, 2.68], [1.65, 10.3, 3.81], [7.77, 4.37, 3.16], [7.32, 10.8, 9.65], [3.92, 5.59, 6.09], [10.1, 6.08, 10.38], [2.78, 1.7, 4.78], [3.69, 10.26, 5.8], [10.35, 1.93, 5.23], [2.21, 7.73, 4.98], [10.94, 8.3, 2.34], [8.21, 2.67, 8.96], [3.97, 6.42, 3.19], [3.75, 3.86, 9.48], [9.96, 10.49, 3.69], [0.03, 4.7, 1.87], [5.5, 1.42, 5.38], [5.02, 1.53, 9.76], [9.09, 0.59, 7.37], [0.46, 2.32, 0.28], [7.13, 2.03, 1.51], [1.48, 2.27, 2.78], [4.99, 7.96, 4.87], [6.23, 10.75, 3.12], [0.3, 10.46, 1.1], [5.79, 5.17, 1.32], [5.8, 3.53, 7.79]], "O": [[6.54, 9.96, 5.7], [4.48, 8.87, 2.21], [8.19, 10.4, 1.26], [4.61, 9.74, 9.83], [0.87, 3.05, 7.96], [1.07, 7.2, 8.38], [7.35, 6.92, 10.01], [3.18, 5.24, 0.86], [5.71, 10.8, 0.77], [3.81, 6.65, 9.63], [9.19, 7.41, 8.23], [1.54, 4.35, 4.65], [10.4, 5.18, 7.12], [1.18, 9.76, 6.56], [8.79, 3.95, 0.64], [8.15, 3.11, 6.29], [8.65, 6.32, 1.62], [1.54, 5.26, 9.93], [7.89, 5.19, 7.66], [8.97, 6.92, 5.69], [4.96, 8.48, 7.43]], "Si": [[3.2, 5.22, 10.18], [9.64, 1.1, 3.89], [0.74, 6.71, 9.89], [8.46, 0.98, 8.89], [9.13, 6.17, 7.11], [10.98, 8.76, 0.66], [7.14, 5.71, 2.26], [7.0, 0.43, 1.74], [2.36, 0.8, 3.33], [8.87, 1.63, 6.06], [9.73, 5.31, 0.96], [10.84, 0.8, 0.24], [5.59, 0.01, 10.03], [0.26, 9.92, 2.85], [2.47, 3.22, 3.89], [4.49, 2.61, 8.49], [7.44, 3.53, 7.71], [2.18, 9.42, 5.25], [3.99, 1.07, 5.91], [8.6, 10.22, 10.68], [4.76, 10.48, 2.22], [5.09, 9.21, 5.99], [8.24, 3.11, 2.1], [4.32, 5.04, 2.14], [0.19, 2.94, 1.89], [8.89, 7.27, 9.88], [5.15, 7.7, 3.23], [3.67, 6.81, 4.99], [6.54, 0.33, 4.73]], "Sr": [[9.96, 4.38, 4.64], [9.77, 9.26, 6.61], [8.58, 8.42, 3.36], [5.49, 7.7, 0.17], [3.18, 2.33, 0.59], [5.73, 3.78, 4.93], [5.56, 6.13, 7.89], [6.43, 3.5, 10.6]]}}, "density": {"method": "The volume that VASP's r²SCAN+rVV10 gave after the learned potential's quench.", "known_error": "It was 4% from the measured density (root mean square) in 45 oxide glasses and dense films.", "g_per_cm3": 3.78}, "thermal_conductivity": {"method": "Calculated by the harmonic theory of Allen and Feldman, in r²SCAN+rVV10 without spin, by our plane-wave PAW DFT code. That relaxed the cell's atoms again at its volume, to 0.003 eV/Å, and found its force constants by perturbation theory, at 500 eV and Γ. They were interpolated to 4×4×4 wavevectors, with the long-ranged forces of the Born charges. A mode's diffusivity sums its couplings to the others by the heat flux, and we gave that sum's delta function a Gaussian's standard deviation of 1.5 meV, which is four spacings of the lower half of the modes. The modes have Bose–Einstein statistics, and the structure is frozen at every temperature. Anharmonicity, the long free paths of sound waves, any electrons' heat and a film's interfaces are left out.", "known_error": "It usually reads low, and it failed its check on films. For about 55 bulk oxide glasses at room temperature, it gave a median 0.8 of the measured value, and 0.65 to 1.1 for eight in ten. About a quarter of those were measured as diffusivities, which we multiplied by our own heat capacities. For 19 oxide and nitride films the median was 0.8 too, but that range was 0.5 to 1.6, and it predicted the changes between one laboratory's films no better than assuming none. In–Zn and In–Ga–Zn oxides read 0.45 to 0.75, and no oxide of Hf or Zr could be checked. Other temperatures are nearly unchecked, and the cold values can be much lower still, as Si₃N₄'s was at 100 K.", "at_300_k_w_per_m_k": 0.808, "along_x_y_and_z_at_300_k_w_per_m_k": [0.771, 0.887, 0.767], "by_temperature_w_per_m_k": {"100 K": 0.363, "150 K": 0.527, "200 K": 0.649, "250 K": 0.74, "300 K": 0.808, "400 K": 0.9, "500 K": 0.956, "600 K": 0.992}}, "dielectric_response": {"method": "Perturbation theory in r²SCAN+rVV10 by our DFT code, on a shifted 2×2×2 mesh, with the ions' part from the harmonic modes at Γ. One soft mode can dominate that part in a cell.", "known_error": "These weren't themselves checked against measurements. In 356 oxide cells both constants were a median 2% above those of a method in VASP, whose static constant erred by about 25% against measured oxides. That one was 1.6 to 1.8 times too high for five of nine films with much La or Zr, and only 0.4 to 0.6 of the four highest measured constants, those of Nb₂O₅, SrTa₂O₆, LaLuO₃ and a bismuth borate.", "electronic_dielectric_constant": 3.72, "static_dielectric_constant": 12.2, "mean_born_charges_e": {"La": 4.01, "N": -2.44, "O": -2.11, "Si": 3.1, "Sr": 2.49}}, "run_times": ["r²SCAN+rVV10 relaxation, perturbation theory with a field and Allen–Feldman sums in our DFT code (98 atoms): 447 s on 16 vCPUs (AMD EPYC)."]}